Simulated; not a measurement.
{"formula": "Li4InTaO6", "space_group": "C2", "property": "spin–orbit splittings at the band edges", "method": {"name": "r²SCAN with spin–orbit coupling", "program": "dft", "known_error": "In our tests on 11 semiconductors with no atom heavier than tellurium, r²SCAN's split-off energies were typically 5% under the measured ones (in Carrier and Wei, arXiv:cond-mat/0403409), while its gaps are usually too narrow, and its spin splittings have had only one test against measurement (Sakano et al., arXiv:1205.3005)."}, "notes": ["The bands, and so the gap, were made self-consistent with spin–orbit coupling, with no atom moved.", "Coordinates of k are in the reciprocal axes of the conventional cell.", "The remaining notes are on the crystal's structure and ground state.", "In a wide-gap oxide of Ti, V, Nb, Ta, Mo or W, the gap in r²SCAN is typically 0 to 15% below the measured edge of absorption, by our tests."], "structure": {"cell": {"a": 5.314, "b": 9.182, "c": 5.205, "beta": 110.08}, "sites": [["Li", "2a", 0, 0, 0], ["Li", "2a", 0, 0.3103, 0], ["Li", "2a", 0, 0.6444, 0], ["Li", "2b", 0, 0.1534, 0.5], ["In", "2b", 0, 0.8212, 0.5], ["Ta", "2b", 0, 0.4864, 0.5], ["O", "4c", 0.2318, 0.4878, 0.2692], ["O", "4c", 0.2292, 0.6441, 0.7399], ["O", "4c", 0.235, 0.3357, 0.737]], "relaxed_in": "r²SCAN", "starting_structure": "a calculated one from the Open Quantum Materials Database"}, "values": {"r²SCAN_gap_without_the_coupling_eV": 4.52, "r²SCAN_gap_with_the_coupling_eV": 4.5, "valence_top_at": "near k = (0.42, 0, −0.6)", "conduction_bottom_at": "near k = (0.02, 0, −0.51)", "valence_spin_splitting_meV": 8, "conduction_spin_splitting_meV": 7, "conduction_spin_splitting_coefficient_α_eV_Å": 0.19}, "ground_state": {"method": "r²SCAN", "program": "dft", "energy_above_hull_meV_per_atom": 47, "magnetic_order": "none"}, "notes_on_the_results": {"notes": ["Without the coupling, neither edge is a threefold level that lies clear of the other bands, so no split-off energy is given.", "Spins at the valence edge: the band's two branches lie 7.6 meV apart. The edge is a valley away from the k-points at which time reversal makes them meet, so it has no linear coefficient.", "Spins at the conduction edge: the band's two branches lie 6.9 meV apart. The edge lies 0.018 Å⁻¹ from the zone-boundary point k = (0, 0, 0.5), where time reversal makes them meet, and 1.5 meV lower than the band there. Near that point they part by 2αk, with a linear coefficient α of 0.19 eV Å along [1 0 0], 0.14 along [0 1 0], and next to nothing at right angles to both. The spins point towards the point or away from it, in a radial pattern. Their component along any one axis makes up at most 65% of their squared length, with each direction of k weighted by its splitting squared. Rashba's pattern makes up 0% of the spins' squared length, with the same weights."]}, "run_times": {"this_property": ["r²SCAN+SOC single point with band energies (12 atoms, 100 k-points, with a search for the band edges over many further k-points): 30 s on 16 vCPUs (Intel Xeon)."]}}